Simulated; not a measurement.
{"formula": "La2Rh4ZnGa3", "space_group": "P-4m2", "property": "orbital make-up of the electronic states", "method": {"name": "r²SCAN, with Löwdin's projections of the states", "program": "our DFT code", "known_error": "In our tests on 61 crystals, our DFT code and VASP agreed within 0.05 eV on a centre and 1 point on a share nine times in ten, but another choice of orbitals often changes a share by 10 to 60% of itself, and typically moves a centre by 0.1 eV, or by 0.3 for an early metal's d and 0.7 for a metal's p."}, "notes": ["Our DFT code projects the states on free atoms' orbitals, made orthogonal by Löwdin's method, and our own script averages over energy, so counts and shares are approximate.", "A shell's centre is the mean energy of the middle 80% of its filled states, over all its element's atoms, and its marks are the means around their 10% and 90% points. Its count includes its share of the bonds, so a formally empty shell has one too.", "In our tests against measurement (in arXiv:1505.05245 and arXiv:2007.11150), r²SCAN put the d states of Zn and Cd 1.6 to 3.2 eV too high.", "Energies are from the Fermi level, and states are counted down to −12 eV, or −17 for La 5d, Zn 3d, Ga 4s and Ga 4p. A shell may have gaps between its marks, so its centre is a mean and needn't be a level. Weight in a distant band can pull a mark far out, and the centre too.", "Densities of states are of both spins, and are converged to about 5%, except beside narrow peaks and in dips. Those at the Fermi level are averaged over about 0.1 eV, so beside a steep edge they take in its tail.", "The rest of the states lies in shells that aren't named, such as most elements' outer s, or in no orbital, as between the atoms. Most metals' empty p shells aren't projected on, so their neighbours' counts and shares take in part of that weight.", "The d shell of La is wide enough to take in part of the neighbours' states, so its weight in the filled states and at the Fermi level can be too high.", "The f shell of La is empty in the free atom, so its count is mixed in from other states, and its weight in the filled states and at the Fermi level depends much on the projection."], "values": {"filled_shells": {"La 5d": {"electrons_per_atom": 2.0, "centre_eV": -2.73, "lower_mark_eV": -6.6, "upper_mark_eV": -0.4}, "La 4f": {"electrons_per_atom": 0.2, "centre_eV": -1.86, "lower_mark_eV": -4.3, "upper_mark_eV": -0.3}, "Rh 4d": {"electrons_per_atom": 8.5, "centre_eV": -2.39, "lower_mark_eV": -4.1, "upper_mark_eV": -1.3}, "Zn 3d": {"electrons_per_atom": 9.9, "centre_eV": -7.26, "lower_mark_eV": -7.4, "upper_mark_eV": -6.9}, "Ga 4s": {"electrons_per_atom": 1.2, "centre_eV": -6.85, "lower_mark_eV": -7.9, "upper_mark_eV": -2.8}, "Ga 4p": {"electrons_per_atom": 2.1, "centre_eV": -2.83, "lower_mark_eV": -4.9, "upper_mark_eV": -0.5}}, "states_at_the_fermi_level_per_eV_per_atom": 0.45, "mean_states_per_eV_per_atom_in_ranges_from_the_fermi_level": {"−1.5 to 0 eV": 0.55, "−0.3 to 0 eV": 0.46, "0 to 0.3 eV": 0.44, "0 to 1.5 eV": 0.63}, "shares_at_the_fermi_level_percent": {"Rh 4d": 30, "Ga 4p": 28, "La 5d": 24, "Ga 4s": 4, "La 4f": 3, "the rest": 11}, "states_at_the_fermi_level_per_eV_per_atom_of_its_element": {"La 5d": 0.54, "La 4f": 0.061, "Rh 4d": 0.34, "Zn 3d": 0.01, "Ga 4s": 0.056, "Ga 4p": 0.41}}, "structure": {"cell": {"a": 4.318, "c": 10.054}, "sites": [["La", "2g", 0, 0.5, 0.2408], ["Rh", "1a", 0, 0, 0], ["Rh", "1b", 0.5, 0.5, 0], ["Rh", "2g", 0, 0.5, 0.6287], ["Zn", "1c", 0.5, 0.5, 0.5], ["Ga", "1d", 0, 0, 0.5], ["Ga", "2g", 0, 0.5, 0.8775]], "relaxed_in": "r²SCAN", "starting_structure": "a calculated one from the Alexandria database"}, "ground_state": {"method": "r²SCAN", "program": "our DFT code", "energy_above_hull_meV_per_atom": 11, "magnetic_order": "none"}, "notes_on_the_results": {"notes": ["Within 1.5 eV of the Fermi level the density of states, per eV and atom and averaged over about 0.1 eV, is highest (1.33) at the lower end of that range. Within 1.5 eV of the Fermi level it is lowest (0.35) at −0.65 eV."]}, "run_times": {"this_property": ["Our DFT code, r²SCAN single point with density of states (10 atoms, 256 k-points, 1,575-point k-mesh for the density of states): 36 s on 16 vCPUs (AMD EPYC)."]}}